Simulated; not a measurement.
{"formula": "Cu2ZnSiSe3S", "space_group": "Pmn2_1", "property": "random alloy", "of": {"alloy": "Cu2ZnSi(Se1-xSx)4", "x": 0.25}, "method": {"name": "r²SCAN on a special quasirandom cell of 96 atoms, at 0 K and without the entropy of mixing; the gap is HSE06's without spin–orbit coupling, self-consistent on one k-point, plus what a dense mesh adds in the end members, and with degenerate band edges averaged", "program": "The DFT code, and icet 4.0 for the arrangement", "known_error": "In our tests on 80 compounds of Cu or Ag, HSE06 missed the measured gap by 0.35 eV on average, and was usually too narrow; in 15 alloys, mostly of tetrahedral semiconductors, its bowing was 0.2 eV off on average."}, "notes": ["A point with no name holds a band edge of an end member, and in the alloy may lie on a valley's slope.", "The distances are means over each shared site's 4 nearest atoms.", "S is spread evenly over 3 kinds of site, though real atoms may prefer one.", "The formation energy is relative to fcc Cu, hcp Zn, diamond Si, trigonal Se and orthorhombic S₈.", "Coordinates of k are in the reciprocal axes of the conventional cell."], "values": {"band_gap_eV": 1.9, "band_gap_with_spin_orbit_eV": 1.89, "gap_type": "direct", "valence_top_at": "Γ", "conduction_bottom_at": "Γ", "gaps_to_the_conduction_edge_at_other_points_eV": {"near k = (0, 0, 0.4)": 2.28}, "bowing_at_this_x_eV": 0.14, "end_members_gaps_in_this_structure_eV": {"Cu2ZnSiSe4": 1.68, "Cu2ZnSiS4": 2.67}, "mixing_energy_meV_per_atom": 6.1, "interaction_parameter_eV_per_shared_site": 0.065, "formation_energy_eV_per_atom": -0.53, "density_g_per_cm3": 5.01, "volume_Å3_per_atom": 20.28, "volume_above_vegards_law_percent": -0.1, "mean_nearest_neighbour_distances_Å": {"Cu–Se": 2.41, "Cu–S": 2.29, "Zn–Se": 2.47, "Zn–S": 2.38, "Si–Se": 2.3, "Si–S": 2.17}}, "structure": {"cell": {"a": 7.631, "b": 6.679, "c": 6.366}, "sites": [["Cu", "4b", 0.248, 0.1727, 0], ["Zn", "2a", 0, 0.3484, 0.4903], ["Si", "2a", 0, 0.6691, 0.99], [{"Se": 0.75, "S": 0.25}, "2a", 0, 0.3507, 0.8733], [{"Se": 0.75, "S": 0.25}, "2a", 0, 0.6812, 0.3457], [{"Se": 0.75, "S": 0.25}, "4b", 0.2392, 0.836, 0.8706]], "relaxed_in": "r²SCAN", "starting_structure": "one between the relaxed Cu2ZnSiSe4 and Cu2ZnSiS4, both begun in the structure of Cu2ZnSiSe4, which is a calculated one from the Materials Project"}, "ground_state": {"method": "r²SCAN", "program": "dft", "energy_above_hull_meV_per_atom": 10}, "notes_on_the_results": {"notes": ["Among measured and predicted phases the hull is of Cu2ZnSiSe4 (I-4) and Cu2ZnSiS4 (Pc), and lies 4 meV per atom below the end members in this structure, from which the mixing energy is taken.", "The structure is the supercell's average, in Cu2ZnSiSe4's symmetry, and the atoms lie up to 0.20 Å from its sites. A learned potential took the relaxation's first steps, and DFT finished it."]}, "run_times": {"this_property": ["r²SCAN single point, 3 runs (16 atoms): from 18 s (128 k-points) to 59 s (120 k-points) on 4 vCPUs, summing to 1.7 min.", "r²SCAN relaxation (16 atoms, 54 k-points, 5 steps): 54 s on 4 vCPUs (Intel Xeon 6975P-C).", "r²SCAN single point with band energies (16 atoms, 72 k-points, bands at 92 k-points): 1.9 min on 4 vCPUs (Intel Xeon 6975P-C).", "r²SCAN single point with band energies (16 atoms, 72 k-points, bands at 4 k-points): 8 s on 16 vCPUs (AMD EPYC).", "The learned potential PET-MAD, first guess at the structure, which DFT may not use (16 atoms): 38 s on 4 vCPUs (AMD EPYC).", "r²SCAN single point, 4 runs (16 atoms): from 19 s to 36 s (both of those: 48 k-points) on 4 vCPUs (AMD EPYC), summing to 1.8 min.", "r²SCAN relaxation (16 atoms, 36 k-points, 4 steps): 18 s on 4 vCPUs (AMD EPYC).", "r²SCAN relaxation (96 atoms, 2×2×2 k-mesh, 4 steps): 1.8 min on 16 vCPUs (AMD EPYC).", "r²SCAN single point with band energies, 2 runs: 13 s (16 atoms, 36 k-points, bands at 72 k-points) and 32 s (96 atoms, 1 k-point, bands at 3 k-points) on 16 vCPUs (AMD EPYC).", "r²SCAN single point with band energies, 3 runs (16 atoms): from 9 s to 14 s (both of those: 6 k-points, bands at 3 k-points) on 4 vCPUs (AMD EPYC), summing to 36 s.", "The learned potential PET-MAD, relaxations of the shaken end members, with the choice of their supercell (96 atoms): 52 s on 4 vCPUs (AMD EPYC).", "HSE06 single point with band energies, 4 runs (16 atoms, bands at 3 k-points): from 21 s (6 k-points) to 47 s (54 k-points) on 16 vCPUs (AMD EPYC), summing to 2.0 min.", "icet and the learned potential PET-MAD, search for a special quasirandom structure, and its relaxation to start DFT from (96 atoms): 53 s on 4 vCPUs (AMD EPYC).", "r²SCAN+SOC single point with band energies, 2 runs (16 atoms, 6 k-points, bands at 3 k-points): 24 to 38 s each on 4 vCPUs (AMD EPYC).", "HSE06 single point with unfolded bands (96 atoms, 1 k-point, bands at 3 k-points): 29 min on 32 vCPUs (AMD EPYC).", "Together these used 18 vCPU-hours.", "Its runs, timed or not, include those on its pure end members."]}}